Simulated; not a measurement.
{"formula": "Pt2SnO6", "space_group": "C2/m", "property": "lattice thermal conductivity", "of": {"temperature_K": 300}, "method": {"name": "the phonons' Boltzmann equation with three-phonon, four-phonon and isotope scattering, and wave-like tunnelling between branches, on forces from r²SCAN+rVV10", "program": "The DFT code, phono3py 4.13 and FourPhonon 1.3, with our own scripts for the force constants", "known_error": "In our test of r²SCAN+rVV10 near 300 K on 14 crystals of layers or chains, and none of molecules, it was typically a factor of 1.4 from the measured value, and mostly too high."}, "notes": ["The conductivity is a mean over directions, for the perfect lattice as it is at 0 K, whether or not that survives to this temperature.", "The force constants were fitted to the forces in 158 randomly displaced supercells, with Born charges found by perturbation theory with r²SCAN.", "Across weak bonds the value is the least sure: in three layered crystals, other random supercells moved it by 11 to 24%, and the ratio of the best direction to the worst by up to 37%.", "The strongest bonds set the cubic forces' share, which says little of a loosely held atom.", "The carriers' medians are weighted by the heat that each mode carries, and that of the free path needn't be the product of the other two. These medians follow whichever modes still carry the heat, so more scattering can raise them.", "The carriers' speed along a direction is only its part that way, and the figures that name no direction are of the mean.", "Branches are counted from the lowest at each wavevector.", "The phonons' mesh has 1,350 wavevectors, and a listed mode's share of the heat is that of all its equivalent wavevectors together. The modes nearest Γ also stand for the longer waves that the mesh misses, so their shares, and those of the lowest frequencies, depend on the mesh.", "The grains' walls are taken to scatter every phonon. The values by axis within one grain include tunnelling.", "The crystal is taken as perfectly ordered, and any mixing of its elements on one kind of site, as in a solid solution, would usually lower the conductivity, and greatly if their masses differ widely.", "Wavevectors q are in the reciprocal axes of the conventional cell.", "The values leave out spin–orbit coupling.", "The remaining notes are on the crystal's structure and ground state.", "In our tests on compounds of Rh, Ir, Pd, Pt or Au with oxygen or a halogen, the gap in r²SCAN+rVV10 was typically 30 to 50% narrower than HSE06's, which may itself be too wide."], "caution": "Some of these results are doubtful; see the notes after them.", "values": {"conductivity_W_per_m_K": 60, "conductivity_by_axis_W_per_m_K": {"a": 41, "b": 100, "c": 34}, "principal_conductivities_W_per_m_K": [3.8, 73, 100], "isotopically_pure_conductivity_W_per_m_K": 63, "conductivity_in_100_nm_grains_W_per_m_K": 28, "conductivity_by_axis_within_one_100_nm_grain_W_per_m_K": {"a": 18, "b": 49, "c": 15}, "frequency_below_which_heat_is_carried_in_100_nm_grains_cm-1": {"50%": 138, "90%": 230}, "percent_of_heat_by_the_lowest_three_branches_in_100_nm_grains": 35, "lattice_thermal_diffusivity_mm2_per_s": 25, "isochoric_heat_capacity_MJ_per_m3_K": 2.46, "heat_carriers": {"median_free_path_nm": 95, "median_speed_km_per_s": 3.8, "median_lifetime_ps": 24, "percent_of_heat_capacity_that_carries_half_the_heat": 3.9}, "heat_carriers_along_the_best_direction": {"median_speed_km_per_s": 3.5, "median_lifetime_ps": 23, "percent_of_heat_capacity_that_carries_half_the_heat": 2.9}, "heat_carriers_along_the_worst_direction": {"median_speed_km_per_s": 1.2, "median_lifetime_ps": 54, "percent_of_heat_capacity_that_carries_half_the_heat": 0.39}, "frequency_below_which_heat_is_carried_cm-1": {"50%": 98, "90%": 215}, "percent_of_heat_by_frequency_cm-1": {"0 to 50": 21, "50 to 75": 16, "75 to 100": 14, "100 to 125": 11, "125 to 150": 8, "150 to 175": 8, "175 to 200": 9, "200 to 225": 7, "225 to 250": 3, "over 250": 3}, "percent_of_heat_by_branch": {"1": 6, "2": 20, "3": 24, "4": 14, "5": 9, "6": 10, "7 to 27": 16}, "modes_that_carry_the_most_heat": [{"branch": 3, "at": "q = (1/5, 0, 0)", "equivalent_wavevectors": 2, "frequency_cm-1": 26, "speed_km_per_s": 6.0, "lifetime_ps": 370, "percent_of_heat": 1.9}, {"branch": 3, "at": "q = (0, 0, 1/9)", "equivalent_wavevectors": 2, "frequency_cm-1": 30, "speed_km_per_s": 6.0, "lifetime_ps": 220, "percent_of_heat": 1.6}, {"branch": 3, "at": "q = (1/5, 1/15, 0)", "equivalent_wavevectors": 4, "frequency_cm-1": 53, "speed_km_per_s": 6.2, "lifetime_ps": 110, "percent_of_heat": 1.4}, {"branch": 3, "at": "q = (0, 1/15, 0)", "equivalent_wavevectors": 2, "frequency_cm-1": 46, "speed_km_per_s": 6.5, "lifetime_ps": 140, "percent_of_heat": 1.3}, {"branch": 2, "at": "q = (1/5, 1/15, 0)", "equivalent_wavevectors": 4, "frequency_cm-1": 32, "speed_km_per_s": 3.9, "lifetime_ps": 240, "percent_of_heat": 1.2}, {"branch": 2, "at": "q = (0, 1/15, 1/9)", "equivalent_wavevectors": 4, "frequency_cm-1": 35, "speed_km_per_s": 3.9, "lifetime_ps": 230, "percent_of_heat": 1.2}, {"branch": 3, "at": "q = (1/5, 1/15, −1/9)", "equivalent_wavevectors": 4, "frequency_cm-1": 48, "speed_km_per_s": 6.1, "lifetime_ps": 100, "percent_of_heat": 1.1}, {"branch": 3, "at": "q = (0, 1/15, 1/9)", "equivalent_wavevectors": 4, "frequency_cm-1": 53, "speed_km_per_s": 6.2, "lifetime_ps": 84, "percent_of_heat": 1.1}], "heat_capacity_weighted_anharmonic_linewidth_percent_of_frequency": 0.47, "cubic_forces_at_classical_thermal_displacements_percent_of_harmonic": 12, "four_phonon_percent_of_heat_carrying_phonons_scattering": 5, "tunnelling_percent_of_conductivity": 0}, "structure": {"cell": {"a": 12.331, "b": 3.149, "c": 5.572, "beta": 92}, "sites": [["Pt", "4i", 0.3331, 0, 0.6625], ["Sn", "2a", 0, 0, 0], ["O", "4i", 0.1658, 0, 0.1089], ["O", "4i", 0.1727, 0, 0.57], ["O", "4i", 0.4928, 0, 0.7556]], "relaxed_in": "r²SCAN+rVV10", "starting_structure": "a calculated one from the Alexandria database"}, "ground_state": {"method": "r²SCAN+rVV10", "program": "dft", "energy_above_hull_meV_per_atom": 116, "magnetic_order": "none"}, "notes_on_the_results": {"notes": ["The direction of the lowest principal value lies 41° from c.", "The conductivity would be 6% higher without four-phonon scattering, and 7% lower in the relaxation-time approximation.", "Our own correction for the longest sound waves, which phono3py's mesh samples poorly, gives 7% of the conductivity.", "By the fitted force constants, the lowest optical mode at Γ is 76 cm⁻¹, with 64% of its kinetic energy on Sn, 21% on Pt and 15% on O; and the lowest mode of the waves that double the cell, at q = (1, 0, 1/2), is 37 cm⁻¹, with 65% of its kinetic energy on Pt, 20% on Sn and 15% on O. Under 40 cm⁻¹ the fit can be off by tens of cm⁻¹, and can hide a weak instability. A mode can be low because its atoms are heavy, so these shares needn't show which atom is held most loosely.", "A separate calculation of its harmonic spectrum, by frozen waves, found no imaginary mode at its own wavevectors."]}, "run_times": {"this_property": ["Drawing of randomly displaced supercells: 2 s on 4 vCPUs (AMD EPYC).", "r²SCAN+rVV10 single point, 130 runs: from 6 s (45 atoms, 2×2×2 k-mesh) to 16 s (45 atoms, 24 k-points) on 16 vCPUs (AMD EPYC), summing to 22 min.", "r²SCAN+rVV10 single point, 32 runs (27 atoms, 18 k-points): 15 to 19 s each on 4 vCPUs (AMD EPYC), summing to 9.1 min.", "r²SCAN DFPT permittivity and Born charges with their ground state (9 atoms, 162 k-points, further k-points of its own for the field's response): 10 s on 16 vCPUs (AMD EPYC).", "phono3py and FourPhonon, phonon Boltzmann transport with three-phonon scattering and randomly sampled four-phonon processes, after a fit of force constants to given forces (9 atoms, 1,350 three-phonon q-points): 12 min on 16 vCPUs (AMD EPYC).", "Together these used 9.5 vCPU-hours."]}}